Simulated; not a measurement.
{"formula": "GaSb", "space_group": "F-43m", "property": "a dopant's or impurity's charge states, levels and formation energy", "of": {"defect": "interstitial W"}, "series": ["Guests between the atoms in GaSb (F-43m)", "W between the atoms in different crystals"], "results": {"r²SCAN+rVV10": {"method": {"name": "r²SCAN+rVV10 supercell at one k-point, searched from several starting structures in PBEsol, corrected for its size, and set against HSE06's band edges, with the energies of the states that are stable or nearly so from a larger supercell of 128 atoms at four k-points", "program": "VASP 6.6.1 for the supercells and the alignment of the band edges, and our DFT code for the host's permittivities, gap in HSE06 and competing phases, with our own scripts for the search, the relaxations and the size correction", "known_error": "As it's run here, against 10 measured levels of interstitials (all in Si or Ge), this method was 0.08 eV off on average, or 7% of the gap (18% at worst), where guessing mid-gap is 27% off. Any that it didn't find in the gap (2) count as at its edge. That passed our mark. As it's run here, against 33 measured levels of 4d and 5d metals on a site (21 in Si or Ge), this method was 0.18 eV off on average, or 14% of the gap (35% at worst), and mostly too high, where guessing mid-gap is 26% off. Any that it didn't find in the gap (5) count as at its edge. That passed our mark. The tests of the method as it's run here weren't blind: the calculation, and our rules for which values count, were refined after results on those cases had been seen, though nothing was fitted to them. Formation energies were checked only for 8 interstitial 3d metals in Si, and were 0.43 eV (16%) from measured ones on average, and mostly too low.", "formation_energies": "They are VASP's, all lowered by 0.02 eV, which is our DFT code's difference from it on single points at a charge of +1, each with its own elements. That is because VASP's PAW files here are lighter."}, "values": {"host_band_gap_in_HSE06_eV": 0.88, "stable_charges": [2, 1, 0], "further_charges_may_be_stable": true, "transition_levels": [{"charges": "+2/+1", "above_valence_band_eV": 0.1, "below_conduction_band_eV": 0.78}, {"charges": "+1/0", "above_valence_band_eV": 0.51, "below_conduction_band_eV": 0.37}], "formation_energy_with_fermi_level_at_valence_band_top_eV": {"+3": 4.55, "+2": 4.23, "+1": 4.33, "0": 4.84, "-1": 6.09}, "formation_energy_with_fermi_level_in_mid_gap_eV": 4.77, "growth_for_these_energies": {"favours_the_defect": "most", "chemical_potentials_from_elements_at_0_K_eV": {"W": 0.0}, "in_equilibrium_with": ["elemental W"]}, "unpaired_electrons": {"+2": null, "+1": 1, "0": 0}}, "bader_charges": {"method": "Bader's partition of r²SCAN+rVV10's density in our DFT code, on VASP's structures and spins, in units of e. They are usually much smaller than formal charges.", "by_the_cell's_charge": {"+2": {"guest": 0.43, "nearest_neighbours": [{"element": "Ga", "count": 4, "mean_charge": 0.3, "in_the_perfect_crystal": 0.37}, {"element": "Sb", "count": 6, "mean_charge": -0.37, "in_the_perfect_crystal": -0.37}]}, "+1": {"guest": 0.33, "nearest_neighbours": [{"element": "Ga", "count": 4, "mean_charge": 0.31, "in_the_perfect_crystal": 0.37}, {"element": "Sb", "count": 6, "mean_charge": -0.39, "in_the_perfect_crystal": -0.37}]}, "0": {"guest": 0.29, "nearest_neighbours": [{"element": "Ga", "count": 3, "mean_charge": 0.23, "in_the_perfect_crystal": 0.37}, {"element": "Sb", "count": 3, "mean_charge": -0.33, "in_the_perfect_crystal": -0.37}]}}}, "second_code": {"method": "Our DFT code repeated the stable states in r²SCAN+rVV10 as single points on VASP's structures and spins, with its own PAW files and its own energies of the elements. It then searched each for a lower electronic state, with the spin free and the atoms held. The structures, the band edges, any change in a larger supercell and any hydrogen-like estimate are taken from the first calculation, so those aren't checked.", "levels_above_valence_band": {"(+2/+1)": {"VASP_eV": 0.1, "dft_eV": 0.13, "difference_as_percent_of_the_gap": 2.7}, "(+1/0)": {"VASP_eV": 0.51, "dft_eV": 0.54, "difference_as_percent_of_the_gap": 3.5}}, "formation_energy_from_the_elements_in_mid_gap": {"VASP_eV": 4.79, "dft_eV": 4.77, "difference_as_percent": -0.4}, "search_by_charge": {"+2": "It found no state more than 0.05 eV lower.", "+1": "It found no state more than 0.05 eV lower.", "0": "It found no state more than 0.05 eV lower."}}, "g0w0": {"method": "Our DFT code ran G₀W₀ from r²SCAN, without spin–orbit coupling, on the host's own cell, with a k-mesh of 4×4×4, and on the defect's closed shells, with the supercell's 54 sites and one k-point. A closed shell's quasiparticle gives the level with the atoms held, and our own code corrects that for the cell's size, taking its charge as a point. VASP's energy of the relaxation that follows is added where an electron leaves, and subtracted where one arrives. A level that takes several electrons at once is the mean of its steps. These levels weren't converged in the cell's size or checked against measurements, and a d or f level can depend strongly on the functional from which G₀W₀ starts.", "host's_gap_eV": 0.86, "levels": {"(+1/0)": {"r²SCAN+rVV10's_level_as_percent_of_HSE06's_gap": 58, "G₀W₀'s_level_above_its_valence_band_eV": 0.53, "as_percent_of_its_gap": 62, "steps": [{"from_charge": 0, "to_charge": 1, "G₀W₀'s_level_with_the_atoms_held_eV": 0.0, "r²SCAN+rVV10's_relaxation_energy_eV": 0.31, "change_in_a_larger_supercell_eV": 0.22}]}}}}, "HSE06": {"method": {"name": "HSE06 supercell at one k-point, with the atoms relaxed from where r²SCAN+rVV10 left them after a search in PBEsol, and corrected for its size, with r²SCAN+rVV10's changes of energy in a larger supercell of 128 atoms at four k-points", "program": "Our DFT code, after the semilocal runs in VASP 6.6.1, with our own scripts for the search, the relaxations and the size correction", "known_error": "As it's run here, against 9 measured levels of interstitials (all in Si or Ge), this method was 0.13 eV off on average, or 12% of the gap (28% at worst), where guessing mid-gap is 26% off. Any that it didn't find in the gap (2) count as at its edge. That missed our pass mark, since it lacked over a fifth of the levels. It gave no value for 1 more. As it's run here, against 33 measured levels of 4d and 5d metals on a site (21 in Si or Ge), this method was 0.12 eV off on average, or 10% of the gap (32% at worst), and mostly too high, where guessing mid-gap is 26% off. Any that it didn't find in the gap (6) count as at its edge. That passed our mark. The tests of the method as it's run here weren't blind: the calculation, and our rules for which values count, were refined after results on those cases had been seen, though nothing was fitted to them."}, "values": {"host_band_gap_eV": 0.88, "stable_charges": [2, 1, 0], "further_charges_may_be_stable": true, "transition_levels": [{"charges": "+2/+1", "above_valence_band_eV": 0.1, "below_conduction_band_eV": 0.78}, {"charges": "+1/0", "above_valence_band_eV": 0.54, "below_conduction_band_eV": 0.34}], "capture_of_a_carrier": {"charge_before": 0, "captures": "hole", "zero_phonon_line_eV": 0.54, "mean_phonon_energy_meV": 9, "classical_barrier_to_nonradiative_capture_eV": 0.02, "emission_peak_if_radiative_eV": null, "emission_width_at_300_K_eV": null}}}, "DD-RSH-CAM": {"method": {"name": "DD-RSH-CAM supercell at one k-point, with the atoms relaxed from where r²SCAN+rVV10 left them after a search in PBEsol, and corrected for its size, with r²SCAN+rVV10's changes of energy in a larger supercell of 128 atoms at four k-points", "program": "Our DFT code, after the semilocal runs in VASP 6.6.1, with our own scripts for the search, the relaxations and the size correction", "known_error": "As it's run here, against 9 measured levels of interstitials (all in Si or Ge), this method was 0.23 eV off on average, or 20% of the gap (54% at worst), and mostly too high, where guessing mid-gap is 26% off. Any that it didn't find in the gap (2) count as at its edge. That missed our pass mark, since it lacked over a fifth of the levels. It gave no value for 1 more. As it's run here, against 31 measured levels of 4d and 5d metals on a site (21 in Si or Ge), this method was 0.17 eV off on average, or 13% of the gap (32% at worst), and mostly too high, where guessing mid-gap is 25% off. Any that it didn't find in the gap (6) count as at its edge. That passed our mark. It gave no value for 2 more. The tests of the method as it's run here weren't blind: the calculation, and our rules for which values count, were refined after results on those cases had been seen, though nothing was fitted to them."}, "values": {"host_band_gap_eV": 1.01, "stable_charges": [2, 1, 0], "further_charges_may_be_stable": true, "transition_levels": [{"charges": "+2/+1", "above_valence_band_eV": 0.1, "below_conduction_band_eV": 0.92}, {"charges": "+1/0", "above_valence_band_eV": 0.53, "below_conduction_band_eV": 0.48}], "capture_of_a_carrier": {"charge_before": 0, "captures": "hole", "zero_phonon_line_eV": 0.53, "mean_phonon_energy_meV": null, "huang_rhys_factor": null, "classical_barrier_to_nonradiative_capture_eV": 0.02, "emission_peak_if_radiative_eV": null, "emission_width_at_300_K_eV": null}}}}, "formation_energy_from_the_elements_in_mid_gap": {"about": "The guest comes from its element at 0 K, and any atom that it replaces returns to its own, so no compound limits their chemical potentials. The Fermi level is in the middle of HSE06's gap, and each method has its own lowest charge there. The elements have r²SCAN's structures and magnetic orders in each method, but for weak moments and moves worth under 0.05 eV, and any change that r²SCAN found in a larger supercell is added in each. Unless it's noted otherwise, the r²SCAN and rev-vdW-DF2 values are VASP's, shifted by our DFT code's difference from it on single points in r²SCAN. The HSE06 value comes from the same code and supercells as its levels, with no dispersion forces. The rev-vdW-DF2 value comes from single points in VASP on r²SCAN's structures and spins, at each charge within 0.5 eV of the lowest in r²SCAN. HSE06's and rev-vdW-DF2's formation energies haven't been checked against measurements. The charge in mid-gap is +1 in r²SCAN+rVV10, +1 in HSE06, 0 in rev-vdW-DF2. HSE06's value rests on elemental W, and a hybrid is poorly suited to a metal with partly filled d bands.", "r²SCAN+rVV10": {"program": "VASP, shifted towards our DFT code", "charge": 1, "energy_eV": 4.77}, "HSE06": {"program": "our DFT code", "charge": 1, "energy_eV": 4.86, "by_charge_with_fermi_level_at_valence_band_top_eV": {"+2": 4.32, "+1": 4.42, "0": 4.96}}, "rev-vdW-DF2": {"program": "VASP, shifted towards our DFT code", "charge": 0, "energy_eV": 4.47}, "agreement": {"on_the_sign": "they agree", "spread_eV": 0.39, "spread_as_percent_of_the_mean_size": 8}}, "explaining_quantities": {"about": "These are for the first supercell, and the charges that came out stable, except those whose energy is only an estimate. Each functional relaxes from the last one's structure, and stops once it's predicted to gain under 8 meV more (16 in r²SCAN, after its first step), so distances may be a few hundredths of an Å off its own minimum, or still the last one's. One k-point can split bonds that should be equal, by as much as 6% for a soft centre in a narrow gap, and so a splitting of that size doesn't show a real distortion. A guest's move off its site may be false too. Orbitals are Kohn–Sham ones at the supercell's one k-point, which misses the band edges, and count from that functional's own valence-band top with no correction for the cell's charge, so they aren't transition levels. The nearest atoms needn't all be bonded.", "host_band_edges_on_r²SCAN+rVV10's_structure_with_the_mean_potentials_aligned": {"r²SCAN+rVV10": {"valence_band_top_eV": 0.0, "conduction_band_bottom_eV": 0.5}, "HSE06": {"valence_band_top_eV": -0.2, "conduction_band_bottom_eV": 0.67}}, "host_static_permittivity_in_r²SCAN_principal_values": [16.3, 16.3, 16.3], "r²SCAN+rVV10": {"moments_and_shares": "within VASP's atomic spheres", "by_charge": {"+2": {"is_settled": false, "nearest_atoms_Å": {"Ga": [2.62, 2.66, 2.77, 2.78], "Sb": [3.03, 3.03, 3.03, 3.08, 3.09, 3.19]}, "largest_move_of_a_host_atom_Å": 0.14, "the_cell's_moment_μB": 2, "moment_on_the_guest_μB": 1.27, "highest_filled_orbital": {"eV": -0.18, "percent_on_the_guest": 14}, "lowest_empty_orbital": {"eV": 0.29, "percent_on_the_guest": 56}}, "+1": {"nearest_atoms_Å": {"Ga": [2.58, 2.58, 2.74, 2.87], "Sb": [2.99, 3.03, 3.05, 3.11, 3.12, 3.14]}, "largest_move_of_a_host_atom_Å": 0.22, "the_cell's_moment_μB": 1, "moment_on_the_guest_μB": 0.68, "highest_filled_orbital": {"eV": 0.03, "percent_on_the_guest": 50}, "lowest_empty_orbital": {"eV": 0.61, "percent_on_the_guest": 57}}, "0": {"nearest_atoms_Å": {"Ga": [2.54, 2.54, 2.56], "Sb": [2.87, 2.9, 2.93, 3.12, 3.14, 3.16]}, "largest_move_of_a_host_atom_Å": 0.92, "the_cell's_moment_μB": 0, "highest_filled_orbital": {"eV": -0.11, "percent_on_the_guest": 38}, "lowest_empty_orbital": {"eV": 1.01, "percent_on_the_guest": 21}}}}, "HSE06": {"moments_and_shares": "Hirshfeld's and Voronoi's, in our DFT code", "by_charge": {"+2": {"nearest_atoms_Å": {"Ga": [2.63, 2.69, 2.79, 2.8], "Sb": [3.02, 3.02, 3.02, 3.07, 3.08, 3.15]}, "largest_move_of_a_host_atom_Å": 0.15, "the_cell's_moment_μB": 2, "moment_on_the_guest_μB": 1.33, "highest_filled_orbital": {"eV": -0.25, "percent_on_the_guest": 7}, "lowest_empty_orbital": {"eV": 0.72, "percent_on_the_guest": 35}}, "+1": {"nearest_atoms_Å": {"Ga": [2.59, 2.59, 2.75, 2.9], "Sb": [3.0, 3.02, 3.04, 3.09, 3.1, 3.11]}, "largest_move_of_a_host_atom_Å": 0.23, "the_cell's_moment_μB": 1, "moment_on_the_guest_μB": 0.7, "highest_filled_orbital": {"eV": 0.02, "percent_on_the_guest": 32}, "lowest_empty_orbital": {"eV": 1.05, "percent_on_the_guest": 36}}, "0": {"nearest_atoms_Å": {"Ga": [2.55, 2.55, 2.57], "Sb": [2.89, 2.92, 2.95, 3.09, 3.11, 3.12]}, "largest_move_of_a_host_atom_Å": 0.88, "the_cell's_moment_μB": 0, "highest_filled_orbital": {"eV": -0.1, "percent_on_the_guest": 25}, "lowest_empty_orbital": {"eV": 1.43, "percent_on_the_guest": 10}}}}, "DD-RSH-CAM": {"moments_and_shares": "Hirshfeld's and Voronoi's, in our DFT code", "by_charge": {"+2": {"nearest_atoms_Å": {"Ga": [2.64, 2.7, 2.8, 2.81], "Sb": [3.01, 3.01, 3.01, 3.06, 3.07, 3.15]}, "largest_move_of_a_host_atom_Å": 0.16, "the_cell's_moment_μB": 2, "moment_on_the_guest_μB": 1.38, "highest_filled_orbital": {"eV": -0.24, "percent_on_the_guest": 5}, "lowest_empty_orbital": {"eV": 0.69, "percent_on_the_guest": 35}}, "+1": {"nearest_atoms_Å": {"Ga": [2.6, 2.6, 2.75, 2.9], "Sb": [2.99, 3.01, 3.03, 3.09, 3.1, 3.11]}, "largest_move_of_a_host_atom_Å": 0.23, "the_cell's_moment_μB": 1, "moment_on_the_guest_μB": 0.73, "highest_filled_orbital": {"eV": 0.0, "percent_on_the_guest": 32}, "lowest_empty_orbital": {"eV": 1.0, "percent_on_the_guest": 35}}, "0": {"nearest_atoms_Å": {"Ga": [2.55, 2.55, 2.57], "Sb": [2.88, 2.91, 2.93, 3.09, 3.11, 3.11]}, "largest_move_of_a_host_atom_Å": 0.91, "the_cell's_moment_μB": 0, "highest_filled_orbital": {"eV": -0.12, "percent_on_the_guest": 24}, "lowest_empty_orbital": {"eV": 1.42, "percent_on_the_guest": 10}}}}}, "structure": {"host": {"relaxed_in": "r²SCAN+rVV10", "relaxed_by": "our DFT code", "cell": {"a": 6.105}, "sites": [["Ga", "4a", 0, 0, 0], ["Sb", "4c", 0.25, 0.25, 0.25]], "starting_structure": "a calculated one from the Materials Project"}, "defect_in_r²SCAN+rVV10": {"supercell_vectors_Å": [[9.157, 0.0, -9.157], [0.0, 9.157, -9.157], [9.157, 9.157, 0.0]], "the_16_nearest_atoms_from_the_guest_by_charge_Å": {"+2, not settled": [["Ga", 1.49, 1.56, 1.48], ["Ga", -1.49, 1.62, -1.5], ["Ga", -1.58, -1.59, 1.63], ["Ga", 1.64, -1.59, -1.58], ["Sb", 0.04, -0.04, -3.03], ["Sb", -3.03, -0.03, 0.03], ["Sb", 0.01, -3.03, 0.0], ["Sb", -0.02, -0.03, 3.08], ["Sb", 3.09, -0.03, -0.02], ["Sb", 0.0, 3.19, 0.0], ["Ga", -4.56, -1.55, -1.54], ["Ga", -1.54, -1.55, -4.56], ["Ga", 1.56, 1.55, -4.56], ["Ga", -1.54, -4.57, -1.54], ["Ga", -4.56, 1.55, 1.56], ["Ga", 1.56, -4.57, 1.55]], "+1": [["Ga", 1.46, 1.5, 1.5], ["Ga", -1.5, 1.51, -1.46], ["Ga", -1.6, -1.53, 1.61], ["Ga", 1.69, -1.63, -1.65], ["Sb", 0.04, -2.99, -0.03], ["Sb", 0.1, -0.06, -3.03], ["Sb", 3.05, -0.05, -0.07], ["Sb", -3.11, -0.03, 0.06], ["Sb", -0.05, -0.04, 3.12], ["Sb", 0.0, 3.14, 0.0], ["Ga", -1.52, -1.54, -4.56], ["Ga", -1.52, -4.56, -1.52], ["Ga", 1.54, -4.56, 1.53], ["Ga", 1.57, 1.53, -4.56], ["Ga", 4.57, -1.54, 1.53], ["Ga", 4.58, 1.52, -1.56]], "0": [["Ga", -1.47, 1.48, -1.44], ["Ga", 1.45, 1.47, 1.47], ["Ga", -1.46, -1.49, 1.49], ["Sb", 0.35, -2.83, -0.32], ["Sb", 0.37, -0.24, -2.87], ["Sb", 2.9, -0.23, -0.32], ["Sb", -3.11, 0.06, 0.09], ["Sb", -0.04, 0.04, 3.14], ["Sb", 0.02, 3.16, -0.01], ["Ga", 2.13, -2.05, -2.1], ["Ga", -1.39, -4.49, -1.53], ["Ga", -1.37, -1.47, -4.53], ["Ga", 1.56, -4.48, 1.42], ["Ga", -4.48, -1.52, -1.55], ["Ga", 4.56, -1.47, 1.42], ["Ga", 1.58, 1.5, -4.51]]}}}, "notes": {"on all the methods": ["Charges from +4 to −1 were calculated, in a supercell of 54 atoms whose images lie 12.9 Å apart. There, at one mean-value k-point, away from Γ, VASP relaxed 104 defect structures with PBEsol, and then, with r²SCAN+rVV10, the best at each charge that the defect held. A relaxation stops, often at its first step in the second functional, once it is predicted to gain under 4 meV more in the first or 8 meV in the second (16 after its first step), and that gain is counted. One that runs out of steps may have up to 50 meV left. The size correction (after Kumagai and Oba) uses a static permittivity of 16.3. Across a direct gap of only 0.53 eV that permittivity may be too large, and so the correction too small. Of the structures in PBEsol, 48 began from random places, at charges of +3, +2, +1 and 0. Where PBEsol left other forms near the best there, the lowest few were relaxed in r²SCAN+rVV10 too. Last, six in PBEsol began from the best structure of a nearby charge. That stage, with its finds carried to nearby charges, lowered the first supercell's own state by 0.24 eV at 0 and 0.46 eV at −1. Since the first supercell's size can decide between close structures, three more of them, at charges of +1 and 0, were relaxed in r²SCAN+rVV10 in a larger one too. No clearly lower state came of that.", "Only its likeliest places and some random ones were calculated, so a lower one may have been missed.", "A guest that takes a host atom's site, and leaves that atom between the others, can count as this defect too, but the search often misses such forms. The values aren't compared with those of the two as separate defects, which may cost less.", "Only the nearest neighbours are listed, so longer bonds may be left out.", "Every value leaves out spin–orbit coupling, which in r²SCAN+rVV10 narrows the host's gap by 0.22 eV (42%). It is strong in the 5d shell of W, so any level or spin that involves that shell is less sure.", "The host was relaxed with its symmetry kept. On a coarser k-mesh that both codes took, VASP's gap with the supercell's PAW files differs from our DFT code's in HSE06 by +0.007 eV (+0.8%), and in DD-RSH-CAM by +0.060 eV (+5.9%). The conduction-band bottom is set by our DFT code's gap, so depths below it from VASP's cells would change by as much against VASP's own.", "DD-RSH-CAM's share of exact exchange comes from the electronic permittivity in r²SCAN, and wasn't made self-consistent. Fitted to the screening in the random-phase approximation on r²SCAN's bands, its inverse range is 1.16 Å⁻¹.", "The search can still miss a lower structure. In 91 settled defects of a random sample, twelve further random starting structures at each charge that they held lowered the least energy at some Fermi level by over 0.1 eV in 11, in r²SCAN's first supercell. The median of those falls was 0.4 eV (17% of the gap), and the largest 1.9 eV. Counting unstable charges too, 27 of 424 states fell by over 0.1 eV. This record's values include no such further random structures.", "At a charge of 0 and −1, the stage with random starts replaced the search's earlier state, for a gain of under 0.5 eV. That earlier state may not have gone on to any larger supercell or hybrid, where it could be the lower. ", "To scale any error here, 0.1 eV is 11% of this crystal's gap in HSE06. The tests and other runs of ours that the methods' notes cite mostly used earlier builds of the programs."], "on r²SCAN+rVV10": ["Aligned by the mean electrostatic potential, HSE06's valence-band top lies 0.20 eV below r²SCAN+rVV10's, and its conduction-band bottom 0.18 eV above r²SCAN+rVV10's, whose gap is 0.50 eV with the supercell's settings. Unless it is said below, a deep level stays put while those edges move, so its depth changes by that edge's shift.", "With r²SCAN+rVV10, VASP also relaxed the states that are stable or nearly so in a larger supercell, of 128 atoms whose images lie 17.3 Å apart, and corrected them likewise. That changed their energies by +0.08 eV at +2, +0.11 eV at +1 and +0.32 eV at 0. In that cell they and the perfect crystal were last relaxed with four k-points in place of one, which by itself changed their energies by up to 0.14 eV. The results include those changes, while the structures and the relaxation that follows a capture are the first cell's. Any other charge takes the change of the nearest one that was repeated. Counting from the valence-band top, the first cell alone gave (+2/+1) at 0.07 eV; (+1/0) at 0.29 eV. A still larger cell might move (+1/0) and the formation energy by up to as much again, either way.", "No negative state was found to be stable in the gap (though the crossing (0/−1) lies only 0.38 eV inside the conduction band).", "At a charge of +2, with two unpaired electrons and 77% of the atoms' spin on one W, it has 4 Ga at 2.62 to 2.78 Å and 6 Sb at 3.03 to 3.19 Å. At a charge of +1, with one unpaired electron and 74% of the atoms' spin on one W, it has 4 Ga at 2.58 to 2.87 Å and 6 Sb at 2.99 to 3.14 Å. At a charge of 0, it has 3 Ga at 2.54 to 2.56 Å and 3 Sb at 2.87 to 2.93 Å, and one Ga atom has moved 0.9 Å away from it.", "At a charge of 0 the defect can capture a hole from the valence-band top, which frees 0.51 eV. Its luminescence isn't settled, since in one parabola the forces would account for under half of the relaxation within the cell (as where a bond forms or breaks, or more rarely where one k-point sets the two states' unlike orientations apart in energy). The atoms then move, by 12.7 amu^½ Å in mass-weighted distance. Any error in HSE06's gap passes into these energies.", "Where W has a partly filled d or f shell, its levels are less sure, since r²SCAN misplaces such a shell. The spin isn't settled, since in the first supercell, with no unpaired electrons the charge of +2 lies only about 0.11 eV higher than with two. That near the valence-band top, and at so high a charge, (+2/+1) may not lie in the gap at all, given the error of the correction for the cell's size. The search stops at a charge of −1, though the defect may have room for more electrons. So a level may be missing, and the formation energy too high where the Fermi level is high. Runs beyond it were made, but some didn't settle or moved atoms too far out for this cell.", "With the Fermi level at the valence-band top, the formation energy is 5.66 eV at a charge of +4. By these runs that charge is never stable, and in a larger cell the defect may not keep it.", "At a charge of +3, where it isn't stable, the last carriers may be the band's own, which only so small a cell holds near the defect. The level (+2/+1) lies inside r²SCAN's own valence band, and would leave the gap if it moved with that edge to HSE06's.", "The chemical potentials rest on energies at 0 K in r²SCAN+rVV10, by our DFT code, of the elements, the host and any competing phases, each relaxed within its symmetry and searched for lower magnetic states in small cells. Those phases were picked from lists of known and predicted crystals by earlier calculations and learned potentials' estimates, so one may have been missed. Unmeasured cells that seem to be only the host with a little of the guest weren't counted."], "on HSE06": ["Our DFT code then relaxed the perfect cell and eight of the defect's structures in HSE06, on the same lattice but without dispersion forces. The perfect cell's atoms hardly moved. The valence-band top is the perfect cell's highest level, moved by HSE06's step from its k-point to the true top, and the gap of 0.9 eV is HSE06's by our DFT code.", "At each structure's end our DFT code searched for a lower electronic state, with the net spin free. The atoms were held in that search, so it can miss a state that is lower only once they have moved. For the states that count it found none more than 0.03 eV lower.", "With r²SCAN+rVV10, VASP also relaxed the states that are stable or nearly so in a larger supercell, of 128 atoms whose images lie 17.3 Å apart, and corrected them likewise. That changed their energies by +0.08 eV at +2, +0.11 eV at +1 and +0.32 eV at 0. In that cell they and the perfect crystal were last relaxed with four k-points in place of one, which by itself changed their energies by up to 0.14 eV. HSE06 wasn't run in that cell, and its energies at those charges are given the same changes. A still larger cell might move a level by up to as much again, either way. Any other charge takes the change of the nearest one that was repeated.", "As the Fermi level rises through the gap, the defect's charge goes from +2 to +1, then 0. (+2/+1) lies 0.10 eV above the valence-band top and 0.78 eV below the conduction-band bottom. (+1/0) lies 0.54 eV above the valence-band top and 0.34 eV below the conduction-band bottom. No negative state was found to be stable in the gap (though the crossing (0/−1) lies only 0.49 eV inside the conduction band).", "Counting from the valence-band top, the study from r²SCAN+rVV10's energies, in the same gap, has (+2/+1) at 0.10 eV; (+1/0) at 0.51 eV.", "At a charge of +2, with two unpaired electrons and 67% of the atoms' spin on one W, it has 4 Ga at 2.63 to 2.80 Å and 6 Sb at 3.02 to 3.15 Å. At a charge of +1, with one unpaired electron and 68% of the atoms' spin on one W, it has 4 Ga at 2.59 to 2.90 Å and 6 Sb at 3.00 to 3.11 Å. At a charge of 0, it has 3 Ga at 2.55 Å and 4 Sb at 2.89 to 3.09 Å, and one Ga atom has moved 0.9 Å away from it.", "The defect's own relaxation in HSE06 gained 0.02 eV at +4, 0.02 eV at +3, 0.02 eV at +2, 0.01 eV at +1, 0.02 eV at 0 and 0.01 eV at −1.", "At a charge of 0 the defect can capture a hole from the valence-band top, which frees 0.54 eV. The atoms then move, by 11.9 amu^½ Å in mass-weighted distance, and give 0.35 eV to phonons, so the emission peaks at 0.19 eV. Of that relaxation, 0.02 eV is the correction for the cell's size, mostly for the ions' polarisation beyond it. The motion and its forces are only those within the cell. By the forces that set off that motion, the phonons' mean energy is 9 meV, and so the Huang–Rhys factor is 39. That makes the band 0.13 eV wide at half its height in the cold, and 0.32 eV at 300 K. The two states' parabolas cross 0.02 eV up, which is the classical barrier to capture without light. Any error in HSE06's gap passes into these energies. Stiff modes rule the phonons' mean energy, so the Huang–Rhys factor is a lower bound. This isn't the light of a transition within W's own d or f shells, which wasn't calculated. By these energies so much of what the capture frees goes to phonons that it would hardly give light, so its peak and width are only for information. This hybrid's light, as it's calculated here, wasn't checked against measurement. This capture's relaxation rests on one k-point in the first supercell, and has no usable check on more. ", "Where W has a partly filled d or f shell, its levels are less sure, since its starting structures and spins come from semilocal functionals, and a hybrid too can misplace such a shell. That near the valence-band top, and at so high a charge, (+2/+1) may not lie in the gap at all, given the error of the correction for the cell's size. The search stops at a charge of −1, though the defect may have room for more electrons. So a level may be missing where the Fermi level is high. Runs beyond it were made, but some didn't settle or moved atoms too far out for this cell."], "on DD-RSH-CAM": ["Our DFT code then relaxed the perfect cell and eight of the defect's structures in DD-RSH-CAM, on the same lattice but without dispersion forces. The perfect cell's atoms hardly moved. The valence-band top is the perfect cell's highest level, moved by DD-RSH-CAM's step from its k-point to the true top, and the gap of 1.0 eV is DD-RSH-CAM's by our DFT code. DD-RSH-CAM's share of exact exchange falls from 100% at short range to 7% at long range, which is the inverse of the crystal's electronic permittivity, and is half way between at 0.4 Å.", "At each structure's end our DFT code searched for a lower electronic state, with the net spin free. The atoms were held in that search, so it can miss a state that is lower only once they have moved. For the states that count it found none more than 0.03 eV lower.", "With r²SCAN+rVV10, VASP also relaxed the states that are stable or nearly so in a larger supercell, of 128 atoms whose images lie 17.3 Å apart, and corrected them likewise. That changed their energies by +0.08 eV at +2, +0.11 eV at +1 and +0.32 eV at 0. In that cell they and the perfect crystal were last relaxed with four k-points in place of one, which by itself changed their energies by up to 0.14 eV. DD-RSH-CAM wasn't run in that cell, and its energies at those charges are given the same changes. A still larger cell might move a level by up to as much again, either way. Any other charge takes the change of the nearest one that was repeated.", "As the Fermi level rises through the gap, the defect's charge goes from +2 to +1, then 0. (+2/+1) lies 0.10 eV above the valence-band top and 0.92 eV below the conduction-band bottom. (+1/0) lies 0.53 eV above the valence-band top and 0.48 eV below the conduction-band bottom. No negative state was found to be stable in the gap (though the crossing (0/−1) lies only 0.32 eV inside the conduction band).", "Counting from the valence-band top, the study from r²SCAN+rVV10's energies, in HSE06's gap of 0.9 eV, has (+2/+1) at 0.10 eV; (+1/0) at 0.51 eV. That puts (+2/+1) 0.78 eV and (+1/0) 0.37 eV below HSE06's conduction-band bottom.", "At a charge of +2, with two unpaired electrons and 68% of the atoms' spin on one W, it has 4 Ga at 2.64 to 2.81 Å and 6 Sb at 3.01 to 3.15 Å. At a charge of +1, with one unpaired electron and 70% of the atoms' spin on one W, it has 4 Ga at 2.60 to 2.90 Å and 6 Sb at 2.99 to 3.11 Å. At a charge of 0, it has 3 Ga at 2.56 Å and 6 Sb at 2.88 to 3.11 Å, and one Ga atom has moved 0.9 Å away from it.", "The defect's own relaxation in DD-RSH-CAM gained 0.01 eV at +4, 0.04 eV at +3, 0.03 eV at +2, 0.02 eV at +1, 0.02 eV at 0 and 0.02 eV at −1.", "At a charge of 0 the defect can capture a hole from the valence-band top, which frees 0.53 eV. The atoms then move, by 12.3 amu^½ Å in mass-weighted distance, and give 0.35 eV to phonons, so the emission peaks at 0.18 eV. Of that relaxation, 0.03 eV is the correction for the cell's size, mostly for the ions' polarisation beyond it. The motion and its forces are only those within the cell. The two states' parabolas cross 0.02 eV up, which is the classical barrier to capture without light. Any error in DD-RSH-CAM's gap passes into these energies. With the atoms held, the captured hole's level lies near its band as the supercell's own run has that, which needn't be at the edge from which these energies count. So it may be mixed with that band's states, which would weaken the forces, and the phonons' energy, the Huang–Rhys factor and any emission's width aren't settled. This isn't the light of a transition within W's own d or f shells, which wasn't calculated. By these energies so much of what the capture frees goes to phonons that it would hardly give light, so its peak is only for information. This hybrid's light, as it's calculated here, wasn't checked against measurement. This capture's relaxation rests on one k-point in the first supercell, and has no usable check on more. ", "Where W has a partly filled d or f shell, its levels are less sure, since its starting structures and spins come from semilocal functionals, and a hybrid too can misplace such a shell. That near the valence-band top, and at so high a charge, (+2/+1) may not lie in the gap at all, given the error of the correction for the cell's size. The search stops at a charge of −1, though the defect may have room for more electrons. So a level may be missing where the Fermi level is high. Runs beyond it were made, but some didn't settle or moved atoms too far out for this cell."]}, "run_times": ["HSE06 single point, with a search for lower states, in our DFT code, 2 runs (54 to 55 atoms): 240 to 2,566 s each on 8 vCPUs (AMD EPYC, Intel Xeon).", "HSE06 relaxation, with a search for lower states, in our DFT code, 10 runs (54 to 55 atoms): 293 to 5,783 s each on 8 vCPUs (AMD EPYC, Intel Xeon).", "HSE06 band edges of the host in our DFT code (2 atoms): 5 s on 16 vCPUs (Intel Xeon).", "DD-RSH-CAM single point, with a search for lower states, in our DFT code, 2 runs (54 to 55 atoms): 286 to 1,318 s each on 8 vCPUs (AMD EPYC).", "DD-RSH-CAM relaxation, with a search for lower states, in our DFT code, 10 runs (54 to 55 atoms): 161 to 3,267 s each on 8 vCPUs (AMD EPYC, Intel Xeon).", "DD-RSH-CAM band edges of the host in our DFT code (2 atoms): 6 s on 16 vCPUs (Intel Xeon).", "HSE06 single point of a reference in our DFT code (1 atoms): 14 s on 8 vCPUs (AMD EPYC).", "r²SCAN+rVV10 single point, with a search for lower states, in our DFT code, 4 runs (54 to 55 atoms): 44 to 116 s each on 8 vCPUs (AMD EPYC, Intel Xeon).", "r²SCAN+rVV10 single point of a reference in our DFT code (1 atoms): 4 s on 8 vCPUs (AMD EPYC).", "G₀W₀ of the host in our DFT code (2 atoms): 26 s on 16 vCPUs (Intel Xeon).", "G₀W₀ of a doped supercell in our DFT code (55 atoms): 272 s on 16 vCPUs (Intel Xeon)."]}